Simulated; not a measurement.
{"film": "amorphous In–Ga–Sn oxide (In:Ga:Sn = 4:1:1)", "defect": "a proton", "series": "Protons in whole cells of amorphous oxides, from film to film", "method": "Plane-wave PAW DFT in our DFT code, at the one k-point (¼, ¼, ¼) and at the film's own fixed lattice. r²SCAN found the structures, with the middle of a smooth cutoff at 330 eV in the searches and then at 540 eV. HSE06, DD-PBE0 and HISS are single points at those structures, at 510 eV. DD-PBE0 has 1/ε∞ = 0.254 of exact exchange, by the film's calculated ε∞, and HISS is a double range-separated hybrid. An even number of electrons was relaxed without spin, and then tested for a lower magnetic state in r²SCAN, but not in the hybrids. \"HSE06, relaxed\" has each structure converged again in HSE06. The search alone was at the k-point (½, ½, ½). A site is named by the metals about its O in the perfect film. The proton was relaxed from three starts on every O, and from more on the lower ones, with no anneal of the film. The hydride was relaxed in holes throughout the cell, and again about the lowest. A minimum or a hop wasn't kept if its atoms that move over 0.5 Å are 20 or more, and form a chain across the cell, and so join their own images. A glass can relax for good when it's disturbed. So at low or limiting minima the defect was undone and the film relaxed, and any gain of over 0.05 eV was added back there, and at each minimum that is nearer to that film than to the first. That test can miss a gain, so a low site may still owe some of its depth to one. It can also find a gain that a form hadn't taken, which puts that form too high. At −1, H was also searched throughout the cell as a hydroxyl beside two electrons that metals trap, mostly by drawing two metals together as the O between them made way, or by making room for a lone pair on any Sn, Sb or Ge. That search was at (¼, ¼, ¼), and passed over any form whose undoing left the glass itself lower. Each such form has its own correction for images. It had no hops, so how fast it arises is unknown. Hops between those minima were then tried in rounds, the likeliest to carry the flow first, by nudged elastic bands or from guessed saddles, and each saddle was converged and relaxed down both sides. It gets the lesser of their gains, and lies no lower than either. A converged elastic band also joins its own ends, at its top, and a low one that failed to was run longer, with twice the images. A band can step over a narrow saddle or a gain, or pass through a minimum or a hop that spans the cell, and so may join its ends too low. The search paired only minima whose O lie within 3.5 Å in the perfect film, and tried at most two hops between two O. But the film can shift two O together, so a last stage also allowed pairs whose O lie further apart, and any hop that was guessed to be low. It tried those that were likely to lower the way across, in up to six rounds. The long-range barrier is the top of the lowest way that was found from a site to its own periodic image, over the cell's lowest site, without the zero-point energy. The diffusivity D is that of one defect in equilibrium on the whole periodic network, as the mean of three axes. The search aims at the lowest way in any direction, so D is often that of one channel, which repeats from cell to cell. Rates are from harmonic transition-state theory with quantum modes and no thermal expansion, times Skodje and Truhlar's tunnelling factor for a parabolic barrier. A prefactor is one saddle's rate divided by exp(−barrier/kT), so it includes the zero-point energy, which the barrier leaves out. Every method's rate has r²SCAN's prefactor, in which any other mode within 15 cm⁻¹ of zero counts as 15. The modes are the whole cell's, at the search's settings. A site's share of the time includes its vibrations' free energy, and a rate from the lowest site counts only for that site's share. Only the sites and saddles that matter most were converged at 540 eV, and have their own hybrids and modes. The rest keep the search's energies, moved as those moved on average, though a hybrid can reorder them by a few tenths of an eV. A step's free energy is never taken as lower than that of either end. Where unconverged minima more than halved D in that way, the weightiest were converged too. A missed hop would make D too low, and a missed deeper site too high. A real film also has rarer and deeper sites than one cell, and other defects that trap, so fewer defects should move more slowly there. A formation energy has the Fermi level at the same method's conduction edge, with the atoms at rest, counts O from ½O₂ and H from ½H₂, and has Kumagai and Oba's correction for a charge's images, as the mean over the cell's converged structures at that charge. The level is the Fermi level at which the lowest forms that were found at the two charges tie, wherever they lie in the cell. It's counted from that edge, so one in the gap is negative. D at the edge is for the Fermi level at the conduction edge, if the proton freely becomes the cell's lowest hydride or, where that was searched, its lowest hydroxyl beside two trapped electrons, which are assumed not to move. It counts H's own three modes in each. A hydride can in fact hop, which may raise it by several decades where the (+1/−1) level is in the gap, while a lower form at −1 would lower it. A metal counts as bonded to O and to H within 2.65 and 2.45 Å for In, 2.35 and 2.2 Å for Ga and 2.6 and 2.35 Å for Sn. A bond to O is broken or made if it passes that by 0.15 Å on both sides.", "film's_making": "The film is modelled by 6 cubic and periodic cells of 155 atoms, with no surface and no hydrogen of their own. They're fully oxidised (In at +3, Ga at +3, Sn at +4), so no cation dopes them, and they have no carriers. A learned potential cooled each from a melt, at 30 K/ps from 1,900 to 700 K, at no pressure. Its cations began mixed at random, and cells so small can't show whether they would separate. r²SCAN relaxed the cells to zero pressure, though a cube keeps a shear stress, mostly of 1 to 2 GPa, and aged them: it put a vacancy (neutral, and +2) or a proton at each O, or a hydride beside each metal atom, relaxed, undid that and relaxed again, and kept forms that were over 0.04 eV lower with no O–O or metal–metal bond. A wider search can still find lower ones. A sputtered or ALD film isn't made so, and its structure may differ.", "known_errors": "The following tests are of the same methods in amorphous In–Ga–Zn oxides, and not in this film. In six cells of different compositions, r²SCAN's search went on with more starts at every O and about 70% more hops, but within its limits on which minima it pairs. That moved the barrier by at most 0.04 eV (3%), and D at 300 °C by at most 0.4 of a decade. An anneal by a learned potential, of 32 ps at up to 900 K, then led to a deeper site in two, by 0.12 and 0.18 eV (9 and 15% of the barrier, and about a decade in D), or in all six, by up to 0.5, if changes that span the cell count. In 14 cells the lowest site and the two weightiest saddles were converged again in a cell eight times as large, in r²SCAN at the lower cutoff and with no new search. The heights of 27 saddles moved by 0.12 eV (root mean square; 9% of the mean barrier), and by up to 0.3, while 1 didn't converge. None of those cells was of lowered density. Some of a site's depth in a hybrid may be a gain of the film's that r²SCAN lacks. The remaining tests were of single hops in such films. At the full cutoff and with opposite finite differences, 12 hops' r²SCAN prefactors moved by 0.08 of a decade (root mean square; 20%), but the harmonic approximation itself wasn't tested. At the same structures, 31 r²SCAN barriers differed in VASP by 0.05 eV (root mean square; 6%). Against the RPA at the same structures, 36 barriers of defects with H were on average 12% lower in r²SCAN, and 7 to 8% in HSE06 and DD-PBE0, while HISS's scattered by 12%. For 24 of bare vacancies, the root mean square difference was 5% in HSE06 and DD-PBE0, 10% in r²SCAN and 14% in HISS.", "lab_check": "Nothing that this method gives for defects in this film has been checked against measurements. Against six measured amorphous oxides with Sn or Mg, HSE06's gaps were on average 31% too narrow, and HISS's and DD-PBE0's 12 and 15% off (root mean squares). What follows is of the same method in oxides of In, Ga and Zn alone. For H⁺ in crystalline In₂O₃, HSE06's diffusivity at 450 °C was 6 times the measured one, within our bar of 30 times, but its activation energy was 44% (0.21 eV) too high, which misses our bar of 25%. In amorphous InGaZnO₄, HSE06's diffusivity (a geometric mean of eight cells) was off from four measured ones by a factor of 12 (from the logarithms' root mean square), within the bar of 30, being about 12 times too low at 100 °C and 19 times too high at 400. Its activation energy was 54% (0.44 eV) over the slope through those four, which misses the bar of 25%, and the other methods' were 46 to 68% over. The search was widened after the first comparison, in which HSE06 had a factor of 14 and 61%. The four are from one study, by way of a later paper's figure, of films rich in H whose ratio we took to be 1:1:1, and don't lie on one line: deuterium's slope up to 200 °C is 0.89 eV, and H's from 300 °C is 1.29. In crystalline ZnO, where we set no bar as measured slopes disagree, HSE06's diffusivity at 300 °C was about 85 times two measured ones, which traps may lower. Models of films' anneals and transistors' drift that were built on like calculations have missed their tests against measurements.", "cell": {"name": "cell 1", "atoms": "In40 Ga10 Sn10 O95", "side_Å": 12.58, "film's_density_g/cm³": 6.61, "defects_per_cm³": "5e+20"}, "search": "426 relaxations and 368 tried hops (8 of them in the last stage) gave 279 minima and 293 saddles that were kept. Of those, 7 sites and 20 tops were converged at 540 eV and kept, which in r²SCAN at 300 °C have 97% of the defect's time and 30% of the resistance. The main ones are given.", "lowest_sites": [{"site": "O 67 (In4)", "hydrogen": [{"nearest_O_Å": 1.002, "next_O_Å": 1.62, "between_those_O_Å": 2.62, "nearest_O's_metals": "In at 2.16 Å (6 O), In at 2.21 Å (6 O), In at 2.60 Å (7 O)", "Bader_charge_e": 0.62}], "film's_change": {"furthest_move": "O by 0.41 Å", "bonds_broken": "1 In–O", "bonds_made": "1 In–O"}, "over_the_lowest_eV": {"r²SCAN": 0.0, "HSE06": 0.03, "DD-PBE0": 0.03, "HISS": 0.08, "HSE06, relaxed": 0.0}, "share_of_the_defect's_time_in_r²SCAN": {"100 °C": "58%", "400 °C": "30%"}}, {"site": "O 134 (In4)", "hydrogen": [{"nearest_O_Å": 0.994, "next_O_Å": 1.62, "between_those_O_Å": 2.6, "nearest_O's_metals": "In at 2.12 Å (6 O), In at 2.17 Å (5 O)", "Bader_charge_e": 0.62}], "film's_change": {"furthest_move": "In by 0.85 Å", "move_over_0.5_Å": "3 In and 1 O", "bonds_broken": "3 In–O", "bonds_made": "1 In–O"}, "over_the_lowest_eV": {"r²SCAN": 0.02, "HSE06": 0.0, "DD-PBE0": 0.0, "HISS": 0.0, "HSE06, relaxed": 0.01}, "share_of_the_defect's_time_in_r²SCAN": {"100 °C": "3%", "400 °C": "2%"}}, {"site": "O 104 (In2Sn)", "hydrogen": [{"nearest_O_Å": 1.041, "next_O_Å": 1.46, "between_those_O_Å": 2.49, "nearest_O's_metals": "In at 2.09 Å (4 O), Sn at 2.15 Å (6 O)", "Bader_charge_e": 0.64}], "film's_change": {"furthest_move": "In by 1.00 Å", "move_over_0.5_Å": "2 In", "bonds_broken": "2 In–O", "bonds_made": "2 In–O"}, "over_the_lowest_eV": {"r²SCAN": 0.13, "HSE06": 0.26, "DD-PBE0": 0.27, "HISS": 0.44, "HSE06, relaxed": 0.26}, "share_of_the_defect's_time_in_r²SCAN": {"100 °C": "33%", "400 °C": "54%"}}], "lowest_way_across_in_r²SCAN": {"steps": 16, "sites": "O 143 (InGaSn), O 69 (In3Sn), O 81 (In2Sn), O 118 (In2GaSn), O 125 (In3Sn), O 151 (In2Ga), O 136 (InGaSn), O 120 (InGa2), O 70 (In2Ga), O 143 (InGaSn)"}, "limiting_steps": [{"step": "the proton moves to another O", "top": "a saddle", "sites": ["In2Ga", "InGaSn"], "H_moves_Å": 2.56, "film's_change": {"furthest_move": "O by 0.28 Å"}, "hydrogen": [{"nearest_O_Å": 1.173, "next_O_Å": 1.25, "between_those_O_Å": 2.36, "nearest_O's_metals": "Ga at 1.99 Å (5 O), Sn at 2.02 Å (6 O), In at 2.29 Å (7 O)", "Bader_charge_e": 0.61}], "atoms_within_3.5_Å_of_the_moving_H_xyz": "H 0.00 0.00 0.00; O 0.48 -0.91 -0.57; O -0.64 0.55 0.91; Ga -0.70 -1.68 0.84; In 0.85 1.95 1.18; O 2.24 0.01 1.28; Sn -0.03 -0.76 -2.52; O 0.67 1.28 -2.28; O 0.75 -2.11 1.90; O -1.85 -1.51 -1.86; In 2.52 -1.76 0.02; O -2.44 -1.38 1.32; In -2.38 0.54 2.23; O -0.06 3.36 -0.02; Sn 1.26 -0.59 3.14; O -0.93 -3.35 0.12", "imaginary_wavenumber_cm⁻¹": 807, "over_the_lowest_site_eV": {"r²SCAN": 1.37, "HSE06": 1.41, "DD-PBE0": 1.41, "HISS": 1.51, "HSE06, relaxed": 1.37}, "prefactor_from_r²SCAN's_lowest_site_THz": {"100 °C": 880.0, "200 °C": 410.0, "300 °C": 260.0, "400 °C": 190.0}, "share_of_the_network's_resistance_in_r²SCAN": {"100 °C": "12%", "400 °C": "7%"}, "sets_the_barrier_in": ["r²SCAN", "HSE06", "DD-PBE0", "HSE06, relaxed"]}, {"step": "the proton turns on its O", "top": "a saddle", "sites": ["In2Ga"], "H_moves_Å": 1.26, "film's_change": {"furthest_move": "O by 0.49 Å", "bonds_made": "2 In–O"}, "hydrogen": [{"nearest_O_Å": 0.961, "next_O_Å": 2.28, "between_those_O_Å": 3.15, "nearest_O's_metals": "In at 2.13 Å (6 O), In at 2.21 Å (6 O)", "Bader_charge_e": 0.54}], "atoms_within_3.5_Å_of_the_moving_H_xyz": "H 0.00 0.00 0.00; O -0.65 0.50 0.49; O 2.15 -0.35 -0.66; Ga 2.04 1.12 0.48; Ga 1.15 -1.66 -1.48; In -2.15 1.26 -0.81; In -0.38 1.01 2.63; O -0.43 -1.65 -2.29; O 1.66 0.90 2.21; O 1.18 -2.70 0.10; O 1.38 2.61 -0.40; In -0.42 -2.41 1.72; O -0.79 1.55 -2.50; O -1.82 -2.47 0.17; O 0.12 -1.02 3.17; O -3.38 -0.12 0.43", "imaginary_wavenumber_cm⁻¹": 221, "over_the_lowest_site_eV": {"r²SCAN": 1.41, "HSE06": 1.43, "DD-PBE0": 1.43, "HISS": 1.48, "HSE06, relaxed": 1.43}, "prefactor_from_r²SCAN's_lowest_site_THz": {"100 °C": 9.1, "200 °C": 9.7, "300 °C": 10.0, "400 °C": 11.0}, "share_of_the_network's_resistance_in_r²SCAN": {"100 °C": "2%", "400 °C": "8%"}, "sets_the_barrier_in": ["HISS"]}, {"step": "the proton moves to another O", "top": "a saddle", "sites": ["In3Ga", "In3Ga"], "H_moves_Å": 1.02, "film's_change": {"furthest_move": "O by 0.69 Å", "move_over_0.5_Å": "2 O", "bonds_broken": "1 In–O and 1 Ga–O", "bonds_made": "1 Ga–O"}, "hydrogen": [{"nearest_O_Å": 1.127, "next_O_Å": 1.29, "between_those_O_Å": 2.36, "nearest_O's_metals": "Ga at 2.13 Å (5 O), In at 2.16 Å (5 O), In at 2.28 Å (7 O), In at 2.43 Å (5 O)", "Bader_charge_e": 0.61}], "atoms_within_3.5_Å_of_the_moving_H_xyz": "H 0.00 0.00 0.00; O -0.38 -0.60 0.88; O -0.11 0.73 -1.06; Ga -1.93 0.32 -0.26; In 1.05 0.37 2.18; In 0.65 -0.92 -2.25; O 1.59 1.94 0.94; O 0.25 -2.59 -0.98; In 1.01 -2.59 0.94; O -2.53 -1.25 -0.97; O 2.32 -1.11 1.52; O 2.57 -0.50 -1.58; In 2.79 1.44 -0.67; In -0.59 2.85 -1.48; O -2.48 1.86 -1.10; O -2.99 0.28 1.36; In -1.86 -1.42 2.40", "imaginary_wavenumber_cm⁻¹": 500, "over_the_lowest_site_eV": {"r²SCAN": 1.42, "HSE06": 1.45, "DD-PBE0": 1.45, "HISS": 1.56, "HSE06, relaxed": 1.43}, "prefactor_from_r²SCAN's_lowest_site_THz": {"100 °C": 180.0, "200 °C": 100.0, "300 °C": 70.0, "400 °C": 54.0}, "share_of_the_network's_resistance_in_r²SCAN": {"100 °C": "1%", "400 °C": "5%"}}], "long-range_barrier_eV": {"r²SCAN": 1.37, "HSE06": 1.41, "DD-PBE0": 1.41, "HISS": 1.48, "HSE06, relaxed": 1.37}, "its_range_across_methods": {"eV": 0.11, "percent_of_their_mean": 8}, "that_barrier_plus_the_lowest_site's_formation_energy_eV": {"r²SCAN": -0.26, "HSE06": -0.11, "DD-PBE0": 0.21, "HISS": 0.28, "HSE06, relaxed": -0.08}, "level_(+1/−1)_between_the_lowest_forms,_with_H⁻_alone_at_−1,_from_the_conduction_edge_eV": {"r²SCAN": 1.42, "HSE06": 1.34, "DD-PBE0": 1.02, "HISS": 1.01, "HSE06, relaxed": 1.29}, "that_level_with_the_lower_of_H⁻_and_a_hydroxyl_beside_two_trapped_electrons_eV": {"r²SCAN": 0.94, "HSE06": 0.77, "DD-PBE0": 0.45, "HISS": 0.39, "HSE06, relaxed": 0.7}, "methods_agree_on_that_one's_sign": true, "note_on_it": "In r²SCAN it rests on a shallow trap, whose electrons the band may take in a larger cell.", "diffusivity": {"100 °C": {"log10_of_D_in_cm²/s": {"r²SCAN": -18.9, "HSE06": -18.4, "DD-PBE0": -18.4, "HISS": -19.3, "HSE06, relaxed": -18.4}, "range_in_decades": 0.9, "log10_of_D_at_the_edge": "the same", "proton's_over_deuteron's_in_r²SCAN": 1.7}, "200 °C": {"log10_of_D_in_cm²/s": {"r²SCAN": -15.3, "HSE06": -14.8, "DD-PBE0": -14.9, "HISS": -15.5, "HSE06, relaxed": -14.9}, "range_in_decades": 0.6, "log10_of_D_at_the_edge": "the same", "proton's_over_deuteron's_in_r²SCAN": 1.5}, "300 °C": {"log10_of_D_in_cm²/s": {"r²SCAN": -13.0, "HSE06": -12.6, "DD-PBE0": -12.6, "HISS": -13.0, "HSE06, relaxed": -12.6}, "range_in_decades": 0.5, "log10_of_D_at_the_edge": "the same", "proton's_over_deuteron's_in_r²SCAN": 1.4}, "400 °C": {"log10_of_D_in_cm²/s": {"r²SCAN": -11.4, "HSE06": -11.0, "DD-PBE0": -11.0, "HISS": -11.3, "HSE06, relaxed": -11.0}, "range_in_decades": 0.5, "log10_of_D_at_the_edge": "the same", "proton's_over_deuteron's_in_r²SCAN": 1.3}}, "Arrhenius_fit_of_D": {"activation_energy_eV": {"r²SCAN": 1.24, "HSE06": 1.23, "DD-PBE0": 1.24, "HISS": 1.33, "HSE06, relaxed": 1.23}, "log10_of_D0_in_cm²/s": {"r²SCAN": -2.2, "HSE06": -1.7, "DD-PBE0": -1.7, "HISS": -1.3, "HSE06, relaxed": -1.7}}, "notes": ["The defect was undone at 60 minima of charge +1, and the film gained under 0.05 eV at each.", "At 2 of the converged sites and tops the run in relaxed HSE06 failed or moved away, so the HSE06 single point stands in, plus the others' mean change on relaxing.", "At 1 of the sites and tops that matter the run at the full cutoff failed or moved away, so the search's energy stands in."], "run_times": ["rough r²SCAN relaxations of a search, in our DFT code, 66 runs (155 atoms): 31 to 264 s each on 4 vCPUs (AMD EPYC, AMD EPYC 9755, Intel Xeon).", "rough r²SCAN searches for saddles, from guesses or nudged elastic bands, with their descents, in our DFT code, 364 runs (156 atoms): 126 to 4,694 s each on 4 vCPUs (AMD EPYC, Intel Xeon).", "r²SCAN relaxation and single point, in our DFT code, 7 runs (156 atoms): 154 to 792 s each on 8 vCPUs (AMD EPYC, AMD EPYC 9755, Intel Xeon).", "single points in HSE06, DD-PBE0, HISS, with the search for lower states, in our DFT code, 27 runs (156 atoms): 36 to 67 s each on one H100.", "HSE06 relaxation and single point, in our DFT code, 7 runs (156 atoms): 21 to 24 s each on one H100.", "the whole cell's rough r²SCAN force constants, by finite differences, in our DFT code, 28 runs (156 atoms): 107 to 192 s each on one H100.", "r²SCAN saddle search and single point, in our DFT code, 20 runs (156 atoms): 180 to 918 s each on 8 vCPUs (AMD EPYC, AMD EPYC 9755, Intel Xeon).", "HSE06 saddle search and single point, in our DFT code, 18 runs (156 atoms): 27 to 42 s each on one H100.", "the molecule H₂ in each method, in our DFT code (2 atoms): 42 s on one H200."]}